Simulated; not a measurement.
{"formula": "MgN2Cl2", "space_group": "C2/m", "property": "refractive index and optical absorption", "method": {"name": "r²SCAN+rVV10 by independent particles, moved to HSE06's gap, without excitons, local fields, phonons or spin–orbit coupling", "program": "dft", "known_error": "In our tests on 54 crystals with direct gaps over 1.2 eV, it missed the refractive index measured below the gap by 3% on average, while Abbe numbers were about a quarter too high, and absorption near the edge was often only half the measured."}, "notes": ["Local fields would lower the index and the absorption most for light polarised perpendicular to its layers. In our tests on four layered semiconductors, that index less the one within the layers was 0.2 to 0.6 too high, so a large birefringence may be half the real one, and a small one many times too small or of the wrong sign.", "The onsets rest on HSE06's gap, which is too narrow in such halides, and leave out excitons, which lower a real edge and so take back part of that error. In our tests on five, that gap lay from 1.5 eV under the measured edge of absorption to 0.3 above it.", "The remaining notes are on the crystal's structure and ground state.", "The gap in r²SCAN+rVV10 is typically 20 to 30% too narrow, by our tests."], "structure": {"cell": {"a": 6.3, "b": 3.621, "c": 9.32, "beta": 96.66}, "sites": [["Mg", "2a", 0, 0, 0], ["N", "4i", 0.0486, 0, 0.4551], ["Cl", "4i", 0.3584, 0, 0.1475]], "relaxed_in": "r²SCAN+rVV10", "starting_structure": "a calculated one from the Alexandria database"}, "values": {"refractive_index_at_long_wavelengths": 1.58, "electronic_permittivity": 2.49, "refractive_index_at_589_nm": 1.59, "refractive_index_at_589_nm_by_polarisation": {"at 45° from a": 1.56, "along b": 1.57, "at 39° from c": 1.65}, "birefringence_at_long_wavelengths": 0.083, "birefringence_at_589_nm": 0.085, "abbe_number": 59, "onset_of_direct_absorption_at_1_per_μm_eV": 7.33, "onset_above_band_gap_eV": 0.03, "onset_of_direct_absorption_at_10_per_μm_eV": 7.55, "direct_absorption_at_589_nm_per_μm": 0, "efficiency_of_an_ideal_solar_cell_0.5_μm_thick_by_direct_absorption_percent": 0.0}, "ground_state": {"method": "r²SCAN+rVV10", "program": "dft", "energy_above_hull_meV_per_atom": 4, "magnetic_order": "none"}, "notes_on_the_results": {"notes": ["Every transition is moved up by 1.11 eV, which makes the least direct gap 7.31 eV, as in HSE06. That is also its band gap.", "The transition across r²SCAN+rVV10's least direct gap, at Γ, is allowed: its Kane energy 2|p|²/m is 1.43 eV, as a mean over polarisations. That is summed over the 2 transitions within about 0.03 eV of the lowest.", "Some polarisation reaches 1 per μm at 7.31 eV, and at 7.46 eV all of them do, a spread of 0.15 eV. The first polarisation lies along b and the last at 22° from c, 90° apart.", "Up to 14 eV, the mean ε₂, smoothed by 0.1 eV, has 5 peaks, of which the lowest in energy and the most prominent are 0.44 at 7.6 eV, 5.5 at 10.6 eV, 7.1 at 11.9 eV and 5.4 at 13.3 eV."]}, "run_times": {"this_property": ["HSE06 single point with band energies (5 atoms, 50 k-points, bands at 5 k-points): 8 s on 16 vCPUs (Intel Xeon).", "r²SCAN+rVV10 single point with independent-particle optics (5 atoms, 192 k-points, 40 bands, k·p interpolation between the k-points): 29 s on 4 vCPUs (Intel Xeon).", "r²SCAN+rVV10 single point with independent-particle optics (5 atoms, 192 k-points, 1 k-point for the optics, 14 empty bands): 13 s on 4 vCPUs (Intel Xeon).", "Together these used 4.9 vCPU-minutes."]}}